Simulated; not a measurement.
{"what": "the N 1s XPS line, atom by atom", "series": ["the N 1s line in this stack, by the atom's bonds and depth, with typical atoms of the commonest and the most unlike bondings", "the N 1s line of N in each bonding at an interface, from that of the TiN electrode there, by the stack"], "stack": "monoclinic HfO₂(010) between TiN(001) electrodes", "model": "The clean cell has 288 atoms and an area of 107 Å², with sides of 10.6 and 10.7 Å. It repeats the electrode and the oxide with no vacuum, so it's a shorted capacitor with two interfaces, whose outer planes of metal are 21.5 Å apart. The electrode is 5 atomic planes of rock-salt TiN(001). It's strained by +2.5% and −3.0% in the plane, to fit the oxide, which has r²SCAN's lattice. The oxide has its exact formula, with no further oxygen for the electrode. From interface 1 to 2, its planes of 8 cations have 12, 12, 16, 16, 16, 16, 13 and 11 O atoms before, between and after them. The electrode has drawn O outwards, so that the oxide's outer layers are rebuilt and have O vacancies of their own. The learned potential PET-MAD annealed its faces from 2200 K, with springs that kept the electrode whole and the layers from mixing. r²SCAN took the lowest of 3 such stacks, tried 14 local disturbances on it (none of the last round lowered it by over 0.06 eV), and relaxed its atoms and period. It is one model, and a real interface has many structures. ", "method": "XPS binding energies by ΔSCF in VASP 6.6.1, with plane waves to 420 eV and PAW potentials, in the meta-GGA r²SCAN, the meta-GGA LAK and the GGA PBEsol, each self-consistent. A binding energy is the total energy with one core electron taken from one atom, less the ground state's, with the atoms held. The valence electrons relax about the hole. The hole is spherical and has no spin, and the other core electrons are frozen, so there are no multiplets, spin–orbit splittings, satellites or widths. The structures were relaxed beforehand in our DFT code's r²SCAN. The runs have the one k-point (¼, ¼, 0), 0.2 eV of Gaussian smearing and no spin. The electron goes to the Fermi level, so the cell stays neutral. The hole's periodic images are removed by this study's own model of a Gaussian charge between grounded plates, with the oxide's calculated optical permittivity. The metal's electrons screen the hole, partly on its own atom, whose gain is counted in the bands within about 1 eV of the Fermi level. Holes are made only in the metal and within about 5.5 Å of it, since in so small a cell a further one and its images can pull the oxide's conduction band down to the Fermi level. The PAW files are Hf_sv_GW, N, O and Ti_sv. Where mixing didn't settle, a run went on by direct minimisation, and any error from FEXCP is that first try's.", "known_errors": "Against measurements, this study's HSE06 values (r²SCAN's at metals) were off on average by 0.32 eV (28.4%) in 55 shifts of atoms at interfaces or defects (with the right sign in 50 of the 51 of 0.3 eV or more), 0.33 eV (12.1%) in 16 shifts between layers (with the right sign in 16 of the 16 of 0.3 eV or more) and 0.42 eV (42% of a typical shift of 1 eV) in 38 lines counted from another element's or from a metal's Fermi level. Our marks are 25% with nine right signs in ten for each of the first two groups, and 0.5 eV for the third. By those, the first misses. Without GeO₂'s values, whose miss led us to change Ge's PAW file, the first group was 0.29 eV (26.6%) off, and the first misses. 49 more measured values have no calculated one. A measured peak's assignment to a bonding is itself often inferred, and some were measured on another shell, as Ga's and Ge's 3d. As a test of the frozen core, HSE06's shifts between gas molecules were set against all-electron ΔSCF in PySCF: N 1s was, on average over 5 shifts, 0.07 eV (2%) off. The oxide's binding energies include this model's interface dipole, and are probably too high: against 18 measurements, such stacks' barriers for electrons in our DFT code's HSE06 were 0.8 eV off on average (25%) with oxidised interfaces and 1.3 eV (42%) with stoichiometric ones, mostly too low. In r²SCAN, in two stacks on Ru, a 4 × 4 mesh of k-points lowered the metal's line by 0.12 to 0.13 eV, which can be most of a metal atom's shift, and six of the oxide's by up to 0.06 eV (6% of a shift of 1 eV). In four stacks, twice the area moved eight of the oxide's lines by −0.07 to +0.12 eV. It raised most those whose hole draws part of an electron into the oxide, as happens where the barrier is low. ", "conventions": "A shift is positive where the binding energy is higher, and counts from a layer's mean line in the clean stack: N 1s from that of the electrode. A mean line is that of the layer's regular inner atoms, with their mean initial state and the mean screening of up to three of them. In the oxide they are those 3 to 5.5 Å from the metal, which screens them more than it would a thick film, and so unevenly that this zero is uncertain by a few tenths of an eV. A shift's initial-state part is that of the core's Kohn–Sham level in the ground state, and its final-state part is the rest, which comes from how the hole is screened. Each binding energy is calculated as a difference from the same line in a gas, and put on an absolute scale by the measured N 1s at 405.56 eV in NH₃ (as given in Huang, J. Chem. Theory Comput., 20, 7990, 2024). A shift uses no measured value. Bader charges are our DFT code's, in r²SCAN, without the hole. Atoms keep their numbers in the clean stack. A depth counts from the plane that divides two layers, which an interface's own atoms can lie on either side of.", "mean_lines": [{"line": "N 1s", "layer": "electrode", "inner_atoms": 12, "of_which_a_hole_counts_in_the_mean": 1, "shift_eV": "the zero", "N 1s binding energy from the Fermi level, eV": {"r²SCAN": 397.03, "LAK": 396.97, "PBEsol": 397.26}, "standard_deviation_of_their_initial_state_shifts_in_PBEsol_eV": 0.03}], "atoms_with_a_hole": [{"atom": "N58", "place": "4.2 Å into the electrode from the electrode's outer plane at interface 1", "bonds_angstrom": {"Ti57": 2.104, "Ti63": 2.106, "Ti43": 2.107, "Ti70": 2.12, "Ti91": 2.122, "Ti62": 2.125}, "bader_charge": -1.82, "N 1s shift, eV": {"r²SCAN": 0.0, "LAK": 0.0, "PBEsol": 0.01}, "parts_of_PBEsol's_shift_eV": {"initial_state": 0.01, "final_state": 0.0}, "N 1s binding energy from the Fermi level, eV": {"r²SCAN": 397.03, "LAK": 396.97, "PBEsol": 397.27}}, {"atom": "N12", "place": "in the electrode's outer plane at interface 2", "bonds_angstrom": {"Ti17": 2.037, "Ti23": 2.047, "Ti16": 2.124, "Ti24": 2.168, "Ti45": 2.177, "Hf279": 2.683}, "bader_charge": -1.77, "N 1s shift, eV": {"r²SCAN": -0.11, "LAK": -0.13, "PBEsol": -0.11}, "parts_of_PBEsol's_shift_eV": {"initial_state": -0.13, "final_state": 0.02}, "N 1s binding energy from the Fermi level, eV": {"r²SCAN": 396.92, "LAK": 396.84, "PBEsol": 397.15}}, {"atom": "N3", "place": "in the electrode's outer plane at interface 2", "bonds_angstrom": {"Ti14": 2.031, "Ti24": 2.102, "Ti36": 2.102, "Ti7": 2.106, "Ti15": 2.111}, "bader_charge": -1.7, "N 1s shift, eV": {"r²SCAN": -0.4, "LAK": -0.42, "PBEsol": -0.4}, "parts_of_PBEsol's_shift_eV": {"initial_state": -0.35, "final_state": -0.05}, "N 1s binding energy from the Fermi level, eV": {"r²SCAN": 396.63, "LAK": 396.55, "PBEsol": 396.86}}], "agreement_of_the_functionals_on_those_shifts": {"margin": 0.1, "all methods": {"on_each_atom's_sign": {"agree": 2, "disagree": 0, "too_close_to_tell": 1}, "on_each_pair's_order": {"agree": 3, "disagree": 0}}, "LAK against r²SCAN": {"on_each_atom's_sign": {"agree": 2, "disagree": 0, "too_close_to_tell": 1}, "on_each_pair's_order": {"agree": 3, "disagree": 0}, "mean_difference": -0.0133, "mean_absolute_difference_as_percent_of_the_mean_size": 7.8, "mean_absolute_difference_in_changes_between_atoms_as_percent_of_their_mean_size": 5.0}, "PBEsol against r²SCAN": {"on_each_atom's_sign": {"agree": 2, "disagree": 0, "too_close_to_tell": 1}, "on_each_pair's_order": {"agree": 3, "disagree": 0}, "mean_difference": 0.00333, "mean_absolute_difference_as_percent_of_the_mean_size": 2.0, "mean_absolute_difference_in_changes_between_atoms_as_percent_of_their_mean_size": 2.5}}, "PBEsol's initial-state shifts of all the N atoms, with no hole": [{"layer": "electrode", "bonded_to": "five Ti and one Hf", "atoms": 12, "mean_eV": -0.03, "range_eV": [-0.2, 0.12]}, {"layer": "electrode", "bonded_to": "five Ti", "atoms": 12, "mean_eV": -0.31, "range_eV": [-0.42, -0.17]}, {"layer": "electrode", "bonded_to": "six Ti", "atoms": 36, "mean_eV": 0.07, "range_eV": [-0.05, 0.2]}], "median minutes for one hole on 32 CPUs, with each functional starting from the last one's orbitals": {"PBEsol": 14.9, "r²SCAN": 10.1, "LAK": 16.1}, "run_times": ["single points of the ground state in VASP, in PBEsol, then r²SCAN, then LAK (288 atoms): 6,211 s on 32 vCPUs (AMD EPYC).", "single points with a core hole in VASP, in PBEsol, then r²SCAN, then LAK, 3 runs (288 atoms): 2,017 to 4,016 s each on 32 vCPUs (AMD EPYC)."]}